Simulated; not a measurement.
{"formula": "PrIrIn5", "space_group": "P4/mmm", "property": "electric field gradients and quadrupole couplings", "method": {"name": "r²SCAN", "program": "our DFT code", "known_error": "These runs use's own PAW data, which differ from the ground state's."}, "notes": ["The gradients are for atoms at rest. Vzz is the tensor's principal value of largest size. A coupling is the size of eQVzz/h, for the isotope's tabulated quadrupole moment Q (Stone, IAEA, INDC(NDS)-0833, 2021). A site's number counts its element's sites in the structure's order.", "Spin–orbit coupling is left out, which can move the gradients at and beside Ir and In. In our tests it moved some heavy elements' by next to nothing, and Bi's in Bi₂Se₃ by over half.", "In our tests on five metals of lanthanides with 4f in the core, each relaxed in both codes, our DFT code's and VASP's gradients at atoms other than the lanthanide and Pt differed by up to a quarter, and small ones and their asymmetries by more.", "Any hyperfine field from the 4f moments of Pr is left out.", "The remaining notes are on the crystal's structure and ground state.", "Pr is calculated as trivalent, with its 4f electrons held in the core, so their moment and levels are left out. Its PAW file is pslibrary's, regenerated with an added f projector that was set by agreement with VASP.", "The ground state's values with spin–orbit coupling are our DFT code's without it, plus the changes that VASP finds in r²SCAN, since our DFT code can't add it with our PAW files that hold 4f electrons in the core."], "caution": "Some of these results are doubtful; see the notes after them.", "structure": {"cell": {"a": 4.684, "c": 7.581}, "sites": [["Pr", "1a", 0, 0, 0], ["Ir", "1b", 0, 0, 0.5], ["In", "1c", 0.5, 0.5, 0], ["In", "4i", 0, 0.5, 0.3058]], "relaxed_in": "r²SCAN", "starting_structure": "a calculated one from the Materials Project"}, "values": {"sites": {"Pr": {"Vzz_1e21_V_per_m2": null}, "Ir": {"Vzz_1e21_V_per_m2": 2.5, "asymmetry": 0.0, "Vzz_axis": "along c", "isotope": "191Ir", "quadrupole_coupling_size_MHz": 49.2, "highest_NQR_line_MHz": 24.6}, "In1": {"Vzz_1e21_V_per_m2": 7.48, "asymmetry": 0.0, "isotope": "115In", "quadrupole_coupling_size_MHz": 140, "highest_NQR_line_MHz": 23.3}, "In2": {"Vzz_1e21_V_per_m2": 22.9, "asymmetry": 0.43, "isotope": "115In", "quadrupole_coupling_size_MHz": 427, "highest_NQR_line_MHz": 70.2}}}, "ground_state": {"method": "r²SCAN", "program": "our DFT code", "energy_above_hull_meV_per_atom": 0, "magnetic_order_without_4f_moments": "none"}, "notes_on_the_results": {"notes": ["In 10²¹ V/m², Vzz comes out as −0.29 (asymmetry 0.00) at Pr. That isn't given as a value, since the 4f electrons are frozen as a round shell, which leaves out their own gradient.", "At Ir, a coarser mesh of k-points changes the gradient by 8%.", "By Löwdin's projections in our DFT code, Ir's d orbitals hold 8.23 electrons, and dxy + dx²−y² − (dxz + dyz)/2 − dz² is −0.02, with z along the axis of Vzz. These counts move charge from anions to cations, so they compare only between sites with like neighbours, and to about 0.03 electron. A positive imbalance makes Vzz more positive, but uneven p orbitals, which aren't counted, often outweigh it.", "The gradient at Ir is less sure than the known error says.", "At In1 and In2, a coarser mesh of k-points may change the gradient by up to a quarter, or by 0.04 × 10²¹ V/m² where it is small."]}, "run_times": {"this_property": ["Our DFT code, r²SCAN single point with electric field gradients (7 atoms, 2,366 k-points): 32 s on 4 vCPUs (Intel Xeon).", "Our DFT code, r²SCAN single point with electric field gradients on a coarser k-mesh as a check (7 atoms, 1,210 k-points): 29 s on 4 vCPUs (Intel Xeon).", "Our DFT code, r²SCAN single point (7 atoms, 512 k-points): 16 s on 4 vCPUs (AMD EPYC).", "Together these used 5.1 vCPU-minutes."]}}